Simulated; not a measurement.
{"formula": "Bi12GeO20", "space_group": "I23", "property": "vacancy", "of": {"defect": "O vacancy", "site": ["O", "24f", 0.0127, 0.3663, 0.2514], "charge": 0}, "method": {"name": "r²SCAN supercell, relaxed in a fixed cell", "program": "dft", "known_error": "In 25 pure metals the vacancy's energy was 0.3 eV from the measured one on average and up to 1.1 eV off, and O's in twelve oxides 0.8 eV and up to 1.9; no alloy or metallic compound was checked, and of magnetic compounds only two oxides, whose O vacancies were 0.3 and 0.9 eV too high."}, "notes": ["It is in a supercell of 66 atoms that repeats every 10.2 Å.", "In the compound the chemical potential of O is at most its element's, and wherever it is lower, the vacancy costs less by as much.", "Only the neutral defect was calculated, though in a crystal with a gap a charged one may cost less.", "An element's sites are numbered in the order in which the structure lists them.", "The values leave out spin–orbit coupling.", "The remaining notes are on the crystal's structure and ground state.", "With spin–orbit coupling a gap in r²SCAN is usually too narrow, so it needn't be nearer the real one than the gap without."], "caution": "The crystal's structure or ground state is in some doubt; see the notes after the results.", "values": {"formation_energy_with_its_atom_put_in_its_element_eV": 3.29, "the_same_with_no_atom_moved_eV": 3.61, "element_as": "O₂ molecules", "change_of_net_moment_muB": 0.0}, "structure": {"cell": {"a": 10.191}, "sites": [["Bi", "24f", 0.0165, 0.1762, 0.6813], ["Ge", "2a", 0, 0, 0], ["O", "8c", 0.1004, 0.1004, 0.1004], ["O", "8c", 0.3049, 0.3049, 0.3049], ["O", "24f", 0.0127, 0.3663, 0.2514]], "relaxed_in": "r²SCAN", "starting_structure": "a measured one from the Crystallography Open Database"}, "ground_state": {"method": "r²SCAN", "program": "dft", "energy_above_hull_meV_per_atom": 0, "magnetic_order": "none"}, "notes_on_the_results": {"notes": ["Of the sites that DFT relaxed, the cheapest is O3.", "Relaxing moves the nearest atoms: 2 Bi by 0.19 Å inwards on average. The only distance that shortens by 0.4 Å or more, to under 3.6 Å, is Bi–Bi, from 3.72 to 3.30 Å.", "The crystal's gap in r²SCAN is 2.94 eV, and the vacancy leaves 2.0 electrons in it, about 1.0 eV above the valence band.", "A learned potential (PET-OMat) gave DFT its first guesses, and found no other low minimum by pushing the atoms around this vacancy. Also relaxed: O1 from its first guess, 0.33 eV higher (its largest move is Ge's 0.17 Å and its highest filled level lies about 0.9 eV above the valence band); O2, 0.63 eV higher (its largest move is Bi's 0.17 Å and its highest filled level lies about 1.0 eV above the valence band); O1 from a pushed guess, 2.26 eV higher (its largest move is O's 0.87 Å, its shortest new contact is Ge–O at 1.82 Å and its highest filled level lies about 2.9 eV above the valence band).", "The remaining notes are on the crystal's structure and ground state.", "The ground state's band edges weren't searched for again with spin–orbit coupling, so its gap with that may be too wide.", "Without spin–orbit coupling, a wide gap in r²SCAN of an oxide of Bi is typically within about 10% of the measured edge of absorption."]}, "run_times": {"this_property": ["The learned potential PET-OMat, relaxations of a supercell with a vacancy (65 atoms, 3 defect positions): 47 s on 16 vCPUs (Intel Xeon).", "r²SCAN relaxation in a fixed cell, 6 runs (2×2×2 k-mesh): from 26 s (65 atoms, 7 steps) to 62 s (65 atoms, 9 steps) on 16 vCPUs (AMD EPYC), summing to 4.1 min.", "r²SCAN single point, 12 runs (65 atoms): from 23 s (2×2×2 k-mesh, spin-polarised) to 69 s (3×3×3 k-mesh) on 16 vCPUs (AMD EPYC), summing to 6.7 min.", "r²SCAN single point, 4 runs: from 23 s (33 atoms, 16 k-points) to 51 s (65 atoms, 2×2×2 k-mesh) on 4 vCPUs (AMD EPYC), summing to 2.6 min.", "Together these used 3.3 vCPU-hours.", "Its runs, timed or not, include those on the perfect crystal, but not any shared ones behind its element's energy."]}}